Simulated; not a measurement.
{"formula": "Cu5Au7Sn", "space_group": "Imm2", "property": "optical response and colour of a metal", "method": {"name": "r²SCAN", "program": "dft", "known_error": "In our tests on 21 metals, its reflectance near 633 nm missed the measured one by 4 percentage points in the median, but by 19 to 28 in copper, TiN and AuAl₂, and in an earlier test by 38 in VN."}, "notes": ["The spectrum is that of independent particles, without local fields or spin–orbit coupling. The free electrons' damping isn't calculated, but taken as 0.1 eV. The transitions between bands are smeared by 0.1 eV, and their lifetimes, which would smooth peaks and dips, are left out.", "A reflectance is a flat surface's at normal incidence, and the colour is that of its mirror reflection in daylight. They and ε are means over polarisations. The film is free-standing and has that mean ε, and the sunlight is AM1.5G. The sphere is far smaller than the wavelength, and a value for a range is a mean over photon energy.", "r²SCAN puts the filled d bands of Cu and Au too high, so any transitions from them begin too low, in a true metal by some tenths of an eV.", "The lowest plasmon is taken as the first energy at which ε₁ rises through zero with an ε₂ under 2, or under 5 if that zero is sharp."], "values": {"unscreened_plasma_energy_of_free_electrons_eV": 5.19, "least_unscreened_plasma_energy_over_polarisations_eV": 4.57, "polarisation_of_plasmon_and_onset": "along b", "lowest_plasmon_eV": null, "interband_onset_eV": null, "reflectance_percent": {"450 nm": 62, "550 nm": 65, "633 nm": 71, "650 nm": 72}, "permittivity_at_633_nm": {"ε1": -13, "ε2": 14}, "interband_ε2": {"0.5 eV": 169, "0.75 eV": 82, "1 eV": 44, "1.25 eV": 28, "1.5 eV": 18, "2 eV": 13, "3 eV": 9.3, "5 eV": 5.2}, "plasmonic_quality_−ε1/ε2_at_633_nm": 0.96, "colour_CIELAB": {"L*": 85, "a*": 2, "b*": 4, "C*": 4}, "sunlight_absorbed_by_an_opaque_piece_percent": 25, "daylight_through_a_10_nm_film_percent": 29, "width_of_hyperbolic_range_eV": 0.0, "absorption_of_a_small_sphere_in_water_um2_per_um3": {"400 to 700 nm": 19, "700 to 1350 nm": 2.7}, "mean_interband_ε2_from_800_to_2500_nm": 57}, "structure": {"cell": {"a": 5.287, "b": 8.804, "c": 9.02}, "sites": [["Cu", "2a", 0, 0, 0], ["Cu", "8e", 0.2507, 0.2427, 0.0103], ["Au", "2a", 0, 0, 0.521], ["Au", "2b", 0, 0.5, 0.611], ["Au", "2b", 0, 0.5, 0.9409], ["Au", "4d", 0, 0.1666, 0.2531], ["Au", "4d", 0, 0.1956, 0.766], ["Sn", "2b", 0, 0.5, 0.2898]], "relaxed_in": "r²SCAN", "starting_structure": "a calculated one from the Alexandria database"}, "ground_state": {"method": "r²SCAN", "program": "dft", "energy_above_hull_meV_per_atom": 71, "magnetic_order": "none"}, "notes_on_the_results": {"notes": ["The free electrons' plasma energy is 5.19 eV (4.6 along a, 5.6 along b and 5.3 along c). The plasmon is given for light polarised along b, where the crystal conducts best. That polarisation's ε₁ first rises through zero at 8.96 eV, but with an ε₂ of 2.4 that is too damped to count as a plasmon. With such a loss a zero counts only if its width is under a fifth of its energy, and this one's width is 7.98 eV. That polarisation has no plasmon up to 21 eV.", "For light polarised along b, the ε₂ of the transitions between bands is already over 1 at 0.3 eV, the lowest energy that is looked at, so no onset is given.", "At 633 nm, depending on the polarisation, it reflects 68% along a, 73% along b and 71% along c, a contrast of 4 points by the unrounded values.", "The absorption of a small sphere of it in water has no strong, clear peak between 0.5 and 5 eV, but rises to 92 μm² per μm³ by 5 eV. The sphere's plasmon needs ε₁ near −3.5 and a small ε₂."]}, "run_times": {"this_property": ["r²SCAN single point with independent-particle optics (13 atoms, 320 k-points, 80-point k-mesh for the optics, 185 bands, k·p interpolation between the k-points): 4.2 min on 4 vCPUs (Intel Xeon)."]}}